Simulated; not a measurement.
{"formula": "Sr2Ir5Ge4", "space_group": "Fmmm", "property": "orbital make-up of the electronic states", "method": {"name": "r²SCAN, with Löwdin's projections of the states", "program": "our DFT code", "known_error": "In our tests on 61 crystals, our DFT code and VASP agreed within 0.05 eV on a centre and 1 point on a share nine times in ten, but another choice of orbitals often changes a share by 10 to 60% of itself, and typically moves a centre by 0.1 eV, or by 0.3 for an early metal's d and 0.7 for a metal's p."}, "notes": ["Our DFT code projects the states on free atoms' orbitals, made orthogonal by Löwdin's method, and our own script averages over energy, so counts and shares are approximate.", "A shell's centre is the mean energy of the middle 80% of its filled states, over all its element's atoms, and its marks are the means around their 10% and 90% points. Its count includes its share of the bonds, so a formally empty shell has one too.", "Energies are from the Fermi level, and states are counted down to −12 eV, or −17 for Ge 4s and Ge 4p. A shell may have gaps between its marks, so its centre is a mean and needn't be a level. Weight in a distant band can pull a mark far out, and the centre too.", "Densities of states are of both spins, and are converged to about 5%, except beside narrow peaks and in dips. Those at the Fermi level are averaged over about 0.1 eV, so beside a steep edge they take in its tail.", "The rest of the states lies in shells that aren't named, such as most elements' outer s, or in no orbital, as between the atoms. Most metals' empty p shells aren't projected on, so their neighbours' counts and shares take in part of that weight.", "The empty d shell of Sr is projected on for the shares, and not for the counts.", "The d shell of Sr is wide enough to take in part of the neighbours' states, so its weight at the Fermi level can be too high.", "These states are calculated without spin–orbit coupling, which would split Ir 5d."], "structure": {"cell": {"a": 5.742, "b": 10.064, "c": 14.508}, "sites": [["Sr", "8i", 0, 0, 0.374], ["Ir", "4a", 0, 0, 0], ["Ir", "8e", 0.25, 0.25, 0], ["Ir", "8f", 0.25, 0.25, 0.25], ["Ge", "16m", 0, 0.1627, 0.1279]], "relaxed_in": "r²SCAN", "starting_structure": "a calculated one from the Alexandria database"}, "values": {"filled_shells": {"Ir 5d": {"electrons_per_atom": 8.2, "centre_eV": -2.98, "lower_mark_eV": -5.6, "upper_mark_eV": -1.2}, "Ge 4s": {"electrons_per_atom": 1.4, "centre_eV": -9.73, "lower_mark_eV": -11.4, "upper_mark_eV": -4.2}, "Ge 4p": {"electrons_per_atom": 2.9, "centre_eV": -4.29, "lower_mark_eV": -6.8, "upper_mark_eV": -1.3}}, "states_at_the_fermi_level_per_eV_per_atom": 0.38, "mean_states_per_eV_per_atom_in_ranges_from_the_fermi_level": {"−1.5 to 0 eV": 0.58, "−0.3 to 0 eV": 0.28, "0 to 0.3 eV": 0.43, "0 to 1.5 eV": 0.37}, "shares_at_the_fermi_level_percent": {"Ir 5d": 46, "Ge 4p": 23, "Sr 4d": 13, "Ge 4s": 5, "the rest": 13}, "states_at_the_fermi_level_per_eV_per_atom_of_its_element": {"Sr 4d": 0.27, "Ir 5d": 0.38, "Ge 4s": 0.055, "Ge 4p": 0.24}}, "ground_state": {"method": "r²SCAN", "program": "our DFT code", "energy_above_hull_meV_per_atom": 67, "magnetic_order": "none"}, "notes_on_the_results": {"notes": ["Within 1.5 eV of the Fermi level the density of states, per eV and atom and averaged over about 0.1 eV, is highest (1.08) at the lower end of that range. Within 1.5 eV of the Fermi level it is lowest (0.23) at −0.30 eV."]}, "run_times": {"this_property": ["Our DFT code, r²SCAN single point with density of states, 2 runs (11 atoms, 8×8×8 k-mesh, 14×14×14 k-mesh for the density of states): 42 s each on 16 vCPUs (AMD EPYC).", "Of these, the runs added for the analysis of the shells (methods run: r²SCAN) used 11 vCPU-minutes.", "Of these, the runs added for the analysis of the Fermi level (methods run: r²SCAN) used 11 vCPU-minutes.", "A calculation may also rest on runs that weren't added for it."]}}